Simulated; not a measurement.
{"formula": "AgZn15", "space_group": "P-6m2", "property": "plasma frequency and Fermi velocity", "method": {"name": "r²SCAN", "program": "The DFT code and BoltzTraP2 26.3.1", "known_error": "In our tests on 28 metals, its plasma frequencies missed the measured ones by 13% in the median and were mostly too high, most of all in the magnets Fe and FeSn, at 1.7 and 2.6 times the measured."}, "notes": ["The sums over the Fermi surface are at 300 K, without spin–orbit coupling. The plasma frequency is Drude's, unscreened. All electrons are taken to have one mean free path λ, which isn't calculated. Correlations that make electrons heavier are left out."], "caution": "Some of these results are doubtful; see the notes after them.", "values": {"plasma_frequency_eV": 7.17, "rms_fermi_velocity_1e5_m_per_s": 12.5, "resistivity_times_mean_free_path_1e-16_ohm_m2": 12.8, "lowest_plasma_frequency_eV": 6.89, "highest_plasma_frequency_eV": 7.7, "resistivity_times_mean_free_path_along_best_axis_1e-16_ohm_m2": 11.1, "resistivity_times_mean_free_path_along_worst_axis_1e-16_ohm_m2": 13.9}, "structure": {"cell": {"a": 5.44, "c": 8.899}, "sites": [["Ag", "1a", 0, 0, 0], ["Zn", "1b", 0, 0, 0.5], ["Zn", "2h", "1/3", "2/3", 0.2506], ["Zn", "3j", 0.5001, 0.4999, 0], ["Zn", "3k", 0.4993, 0.5007, 0.5], ["Zn", "6n", 0.8318, 0.1682, 0.2532]], "relaxed_in": "r²SCAN", "starting_structure": "a calculated one from the Alexandria database"}, "ground_state": {"method": "r²SCAN", "program": "dft", "energy_above_hull_meV_per_atom": 5, "magnetic_order": "none"}, "notes_on_the_results": {"notes": ["The plasma frequency is 6.89 eV in the ab plane and 7.70 along c, with a root mean square of 7.17. On their own k-mesh, these sums have 0.18 states per eV and atom at the Fermi level.", "The resistivity times λ is 13.9 × 10⁻¹⁶ Ω m² in the ab plane and 11.1 along c, with a harmonic mean of 12.8.", "A check of the slopes at some points suggests that the interpolation makes the plasma frequency about 4% too low."]}, "run_times": {"this_property": ["r²SCAN single point with band energies, 20 runs (16 atoms, 245 k-points): from 8 s (bands at 48 k-points) to 3.2 min (bands at 1,200 k-points) on 16 vCPUs, summing to 22 min.", "BoltzTraP2, band interpolation and Boltzmann transport, 5 runs (16 atoms, 10 bands): from 16 s (48 irreducible k-points) to 38 s (1,254 irreducible k-points) on 4 vCPUs, summing to 2.3 min.", "BoltzTraP2, band interpolation and Boltzmann transport, 2 runs (16 atoms, 10 bands): 84 s (3,600 irreducible k-points) and 13 min (9,768 irreducible k-points) on 32 vCPUs (AMD EPYC).", "Together these used 14 vCPU-hours."]}}